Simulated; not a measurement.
{"formula": "Ti8Sn2Bi", "space_group": "C2/m", "property": "plasma frequency and Fermi velocity", "method": {"name": "r²SCAN", "program": "The DFT code and BoltzTraP2 26.3.1", "known_error": "In our tests on 28 metals, its plasma frequencies missed the measured ones by 13% in the median and were mostly too high, most of all in the magnets Fe and FeSn, at 1.7 and 2.6 times the measured."}, "notes": ["BoltzTraP2 interpolated the bands from 396 irreducible k-points. The sums over the Fermi surface are at 300 K, without spin–orbit coupling. The plasma frequency is Drude's, unscreened. All electrons are taken to have one mean free path λ, which isn't calculated. Correlations that make electrons heavier are left out.", "These are the figures of the magnetic order that is given, and can change much with that order.", "The remaining notes are on the crystal's structure and ground state.", "r²SCAN can give a metal moments that are too large, or that the real one lacks, and can choose the wrong order."], "structure": {"cell": {"a": 14.122, "b": 4.642, "c": 7.171, "beta": 119.08}, "sites": [["Ti", "4i", 0.0896, 0, 0.4527], ["Ti", "4i", 0.1823, 0, 0.8984], ["Ti", "4i", 0.3506, 0, 0.8033], ["Ti", "4i", 0.4691, 0, 0.2652], ["Sn", "4i", 0.294, 0, 0.3541], ["Bi", "2a", 0, 0, 0]], "relaxed_in": "r²SCAN", "starting_structure": "a calculated one from the Alexandria database"}, "values": {"plasma_frequency_eV": 1.09, "rms_fermi_velocity_1e5_m_per_s": 1.14, "resistivity_times_mean_free_path_1e-16_ohm_m2": 53.8, "lowest_plasma_frequency_eV": 0.82, "highest_plasma_frequency_eV": 1.29, "resistivity_times_mean_free_path_along_best_axis_1e-16_ohm_m2": 43.8, "resistivity_times_mean_free_path_along_worst_axis_1e-16_ohm_m2": 80.2}, "ground_state": {"method": "r²SCAN", "program": "dft", "energy_above_hull_meV_per_atom": 64, "magnetic_order": "antiferromagnetic"}, "notes_on_the_results": {"notes": ["The plasma frequency is 1.29 eV along c, 1.13 along b and 0.82 normal to the bc plane, with a root mean square of 1.09. On their own k-mesh, these sums have 0.66 states per eV and atom at the Fermi level.", "The resistivity times λ is 43.8 × 10⁻¹⁶ Ω m² along b, 48.9 at 7° from c and 80.2 at 7° from the normal to the bc plane, with a harmonic mean of 53.8."]}, "run_times": {"this_property": ["r²SCAN single point with band energies, 5 runs (22 atoms, 210 k-points, spin-polarised): from 61 s (bands at 56 k-points) to 3.5 min (bands at 320 k-points) on 16 vCPUs (AMD EPYC), summing to 12 min.", "BoltzTraP2, band interpolation and Boltzmann transport, 3 runs (22 atoms, 22 bands): from 4 s (56 irreducible k-points) to 6 s (396 irreducible k-points) on 4 vCPUs (AMD EPYC), summing to 15 s.", "Together these used 3.2 vCPU-hours."]}}